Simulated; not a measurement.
{"title": "Selective deposition: HfCl₄ [hafnium tetrachloride] on a layer of the inhibitor SiMe₂(nBu)(NMe₂) [butyl(dimethylamino)dimethylsilane] on bare Ru(0001)", "layer": {"each_molecule_binds_by": "SiMe₂(nBu)(NMe₂) → SiC₈H₂₀N* + ½ H₂", "molecules_in_the_full_cell": 3, "molecules_per_nm2": 1.9, "note": "The layer is taken as given here, whether or not it would form and last at a process's temperature."}, "notation": "A star marks what is bound to the surface, and an inhibitor's group is written as its formula in square brackets.", "series": [{"series": "Selective deposition: HfCl₄ [hafnium tetrachloride] on a layer of SiMe₂(nBu)(NMe₂) [butyl(dimethylamino)dimethylsilane] on each surface", "what_changes": "the surface"}, {"series": "Selective deposition: each precursor on a layer of SiMe₂(nBu)(NMe₂) [butyl(dimethylamino)dimethylsilane] on bare Ru(0001)", "what_changes": "the precursor"}, {"series": "Selective deposition: HfCl₄ [hafnium tetrachloride] on a layer of each inhibitor on bare Ru(0001)", "what_changes": "the inhibitor"}], "method": {"slab": "The slab was cut from the bulk crystal, with 4 atomic layers. The lowest 2 are held at the bulk's places. Its pattern was then repeated in a wider cell. Learned potentials proposed the layer's packing. For this record DFT relaxed all but the 50 held atoms of the slab's 190 (Ru₁₀₀Si₃C₂₄H₆₀N₃), in a periodic cell of 13.49 by 13.49 Å at 120° (1.57 nm²) that is 27.5 Å high. Those atoms and that height are the full layer's.", "dft": "Plane-wave PAW DFT, with a cutoff of 510 eV (around which the plane waves fade out), a 2×2 mesh of k-points shifted from Γ by 0.5 and 0.5 of a step, Gaussian smearing of 0.2 eV and a dipole correction. Each gas is one molecule in a box, at the same cutoff. Structures were converged on r²SCAN+rVV10's own forces, to 0.05 eV/Å, or at worst 0.1, unless a doubt says otherwise, by our optimiser, in which a learned potential only chooses the next point. Each energy is then a single point with a search for lower electronic states, magnetic ones included. The values in optB88-vdW and rev-vdW-DF2 are such single points on r²SCAN+rVV10's structures, and not those methods' own minima or saddles.", "search": "The structures were proposed by the potential PET-MAD (PET-MAD-S 1.6, learned from r²SCAN without spin), with D3(BJ) added. For binding, the whole precursor was dropped on the layer from up to 32 starts, and the lowest were briefly annealed with the layer. A reaction's own start counts as bound too, unless the potential's way in to it has a hump that would hinder it. A lower start behind such a hump is noted, or listed as a reaction if it binds by over 1.8 eV. Each search's energies count from the lowest, in DFT, of a few forms of the layer alone, among them any lower one that it had itself made. These reactions were searched, unless a note says otherwise: the sort that is fastest on the clean face and up to two others, at the roomiest places that the layer leaves, and the likeliest of a few sorts of attack on the inhibitor. For each, the precursor was lowered into the layer from up to 32 starts, held with its bonds half made, and annealed. The lowest structures were climbed to saddles, or scanned along those bonds. Where the top was low, the precursor was also drawn back out by stages, to look for a higher point on its way in. DFT then converged the best path's top and its products, but didn't follow the path between them. A saddle has a negative curvature in DFT along the reacting bonds, and may have soft unstable motions besides. Where none was reached, the top is a structure that springs held, without the springs' energy, which can lie above or below the true saddle. Where the way in has a top too, the values are for the one whose free energy at 500 K is estimated to be higher, and each rate takes whichever is higher by its own method and temperature. A second learned potential also annealed some of the best structures, and its structure is used where DFT found that clearly lower. A lower pose or path, or another reaction altogether, may exist.", "states": "All of these are r²SCAN+rVV10's, unless a key names another method. An atom's number is its place in the cell, and a bonded neighbour is any atom within about 1.3 times the sum of the covalent radii, which at a saddle can be a mere contact. Energies count from the surface before the step, with any arriving gas far away. The dipole is the whole cell's, and is positive where its positive end is on top. The room above a site is the mean distance to the inhibitors' nearest heavy atom from points 1.5, 3 and 4.5 Å above it, each counted up to 6 Å. Positions are those of the precursor and the atoms that hold it, with the vacuum along +z.", "rates": "Rates are by transition-state theory, from each named method's energies on r²SCAN+rVV10's structures, with a value for each temperature. The spread is the range of the methods' logarithms. rev-vdW-DF2 and optB88-vdW are close kin, so their agreement shows little. Gases are ideal, with their translation, rigid rotation, symmetry number and spin. Vibrations from the clean face are r²SCAN+rVV10's harmonic ones for the same sort of state without the inhibitor, so they leave out any entropy that crowding takes. Estimated vibrations come from a rule of ours, which turns a gas's rigid motions into soft vibrations and is fitted to calculated ones, so their prefactors are only typical ones. On 919 calculated states, most of them outside that fit, it misses the free energy's thermal part by 12% on average (about 13-fold in a rate at 280 °C), and by far more with bulky ligands, so it's shifted to match a like calculated state where there is one. Every site is taken to cover 0.2 nm², to match the calculated one, to ignore its neighbours and to trap each molecule that strikes it while it's empty. Desorption follows from that by detailed balance. “At once” marks a constant over kT/h, about 10¹³ s⁻¹, where this theory fails and no spread is given. A reaction's rate is how fast an unreacted site is converted for good, if that were its only reaction. A product can fall back until its by-product leaves, or until a further step uses it up, which is assumed to take a second. Only the time that a site spends unreacted is counted, so a rate can exceed that step's. The rate includes the wait for a molecule, so it can't exceed the collisions, and methods that all reach that limit may still differ on the barrier. Tunnelling, other conformers and a weakly bound molecule's free gliding are left out, so the spread isn't the whole error. These are single steps on an ideal face, and not rates of growth. An unbonded top on the way in has a loose molecule's estimate, plus 0.14 eV at 500 K, which is the mean excess of six such tops' own vibrations on oxides."}, "known_errors": ["This method's transition states missed our check against measurements: r²SCAN+rVV10 put 18 of 19, mostly of small molecules on silicon and metals, lower against the gas than experiments do, and was off by 0.38 eV on average (76% of their mean size, or 3.7 decades in a rate at 250 °C), and rev-vdW-DF2 by 0.30 eV (59%). A second check judged r²SCAN+rVV10's mean errors by pass marks that we fixed beforehand. Its measurements are mostly of small molecules, and its desorptions mostly of weakly bound ones, near 200 K. The 55 free-energy barriers to desorption from metals were 22% off, mostly too high, which passes, but is no better than guessing one value for all (rev-vdW-DF2 was 30% off, mostly too low, and misses). Without Au and Ag r²SCAN+rVV10's error is 32%, which would miss. The 31 on bare oxides and graphite were 18% off, which passes (rev-vdW-DF2 was 29% off, and misses). The 20 prefactors of desorption were 1.5 decades off, mostly too high, which only just passes, but is no better than guessing one value for all. The 16 free-energy barriers to a first reaction on metals were 26% off, mostly too low, which misses (rev-vdW-DF2 was 26% off, mostly too low, and misses). The 14 free-energy barriers to a layer's decomposition on metals were 51% off, mostly too high, which misses, and is no better than guessing one value for all (rev-vdW-DF2 was 50% off, and misses). The worst was four times too high, in a perfect layer that left its fragments no free site, and 3 more layers gave no value. The 10 chances that a precursor reacts at a collision were 4.2 decades off, too high in 8, which misses, and is no better than guessing one value for all (rev-vdW-DF2 was 4.0 decades off, too high in 8, and misses). About half of those references are our estimates from the dose that saturates a face, whereas the calculation is for its best site. The 12 chances that H₂ or CH₄ reacts at a collision with a metal were 1.6 decades off, too high in 12, which passes (rev-vdW-DF2 was 1.0 decades off, too high in 10, and passes). The 43 full layers' densities were 27% off, which misses. On metals the outcome was right for 42 of 43 molecules that react on heating, and 18 of 27 that leave whole, which misses. Another 5 of its slowest cases hadn't ended. No rate was checked for a precursor of Mo, Ru or Hf, on a native oxide, or for any precursor on a layer.", "The layer is one packing in a small periodic cell, on an ideal slab, and a missing molecule repeats in every cell. A real layer has a range of gaps, and boundaries and dirt, and can spread aside to make room. A co-reactant can also change it, as by hydrolysing a silane's remaining ligands. So these numbers don't say whether a real film grows. No barrier in a layer has been checked against a measurement.", "Forty cases on layers were searched again, from another seed and with twice the effort. In r²SCAN+rVV10, 76 bound states moved by 0.06 eV on average (5% of the binding), and three were lower by 0.2 to 0.9 eV. 126 reactions' tops moved by 0.15 eV (13% of their mean distance from the gas's level): 12 were lower by 0.2 to 1.3 eV, and 14 higher by 0.2 to 1.0. So the fastest rate at 250 °C moved over a hundredfold on 17 of 75 faces. Both searches share their potentials and their rules for sites, and can miss the same path.", "Outside the rates, energies are electronic ones, extrapolated to no smearing, with no zero-point, thermal or entropy terms and no spin–orbit coupling. They hold for this slab and coverage, and the slab's size wasn't varied for this case.", "These are calculated steps on ideal slabs, and no forecast of whether or where a film grows, even where the methods agree. A rule that we built on such steps called 22 of 50 published cases of selective deposition rightly (44%), where always saying “no selectivity” gets 25."], "on_the_layer_with_one_molecule_missing": {"the_layer_alone": {"room_above_the_roomiest_site_Å": 4.0, "work_function_eV": 3.41, "dipole_e_Å": 1.54}, "binding": {"value": {"quantity": "adsorption energy of the whole precursor, which is negative where it binds", "eV": {"r²SCAN+rVV10": -3.36, "optB88-vdW": -2.92, "rev-vdW-DF2": -2.83}, "agreement": "The slab's 3 methods with dispersion agree on the sign, and span 0.53 eV, or 16% of r²SCAN+rVV10's value."}, "held_by": "bonding of its Hf to the face's Ru and bonding of its Cl to the face's Ru", "shortest_distances_Å": {"its Cl to the face's Ru": 2.5, "its Hf to the face's Ru": 2.5}, "height_of_its_Hf_above_the_undisturbed_layer's_highest_heavy_atom_Å": -4.6, "bader_charge_of_the_bound_molecule_e": -0.54}, "reactions": [{"sort": "scission of its Hf–Cl bond", "equation": "HfCl₄ → HfCl₃* + Cl*", "outcome": "Its products didn't keep their bonds as DFT relaxed them."}], "not_searched": ["No further reaction was searched, since in the learned potential the precursor reacts freely with the face itself."], "note_on_the_rates": "The bound precursor hardly leaves at these temperatures, so its metal is taken up however slowly it then reacts.", "rates": {"celsius": [150, 250, 350], "gas_pressure_Pa": 10, "log10_collisions_with_a_site_per_second": [4.2, 4.1, 4.1], "the_whole_molecule": {"vibrations": "estimated", "entropy_of_adsorption_J_per_mol_K_at_250_C_and_1_bar": -186, "desorption": {"log10_prefactor_per_second_at_250_C": 17.6, "arrhenius_activation_energy_eV_at_250_C": {"r²SCAN+rVV10": 3.3, "rev-vdW-DF2": 2.77, "optB88-vdW": 2.86}, "log10_rate_constant_per_second": {"r²SCAN+rVV10": [-21.7, -14.2, -9.1], "rev-vdW-DF2": [-15.4, -9.1, -4.8], "optB88-vdW": [-16.5, -10.0, -5.5], "spread": [6.3, 5.1, 4.3]}}, "log10_share_of_sites_taken_if_it_did_not_react": {"r²SCAN+rVV10": [0.0, 0.0, 0.0], "rev-vdW-DF2": [0.0, 0.0, 0.0], "optB88-vdW": [0.0, 0.0, 0.0], "spread": [0.0, 0.0, 0.0]}}}, "notes_on_the_results": {"doubts": ["No reaction with lasting products was found, which doesn't show that there is none."]}}, "run_times": ["annealing of the layer with the learned potential PET-MAD and D3(BJ), 2 runs (160 to 190 atoms): 966 to 1,279 s each on 16 vCPUs (AMD EPYC, Intel Xeon).", "search for the precursor's poses on the layer with the learned potential PET-MAD and D3(BJ), 2 runs (165 to 195 atoms): 799 to 901 s each on 16 vCPUs (AMD EPYC).", "search for the precursor's reaction in the layer with the learned potential PET-MAD and D3(BJ), 3 runs (165 to 195 atoms): 3,294 to 5,840 s each on 16 vCPUs (AMD EPYC).", "r²SCAN+rVV10 relaxation of a molecule in the DFT code, with the learned potential PET-MAD choosing the steps (5 atoms): 25 s on 8 vCPUs (AMD EPYC).", "r²SCAN+rVV10 single point of a molecule in the DFT code, with a search for lower electronic states (5 atoms): 30 s on 8 vCPUs (AMD EPYC).", "r²SCAN+rVV10 relaxation, with the learned potential PET-MAD choosing the steps, 15 runs (160 to 195 atoms): 124 to 2,989 s each on 16 vCPUs (AMD EPYC, Intel Xeon).", "anneals by molecular dynamics, and relaxations with a learned potential, and not DFT, 5 runs (165 to 195 atoms): 125 to 200 s each on one shared H100.", "r²SCAN+rVV10 single point, with a search for lower electronic states, 10 runs (160 to 195 atoms): 1,755 to 8,018 s each on 16 vCPUs (AMD EPYC, Intel Xeon).", "r²SCAN+rVV10 held relaxation, with the learned potential PET-MAD choosing the steps, 3 runs (195 atoms): 358 to 885 s each on 16 vCPUs (AMD EPYC, Intel Xeon).", "rev-vdW-DF2 single point, with a search for lower electronic states, 10 runs (160 to 195 atoms): 866 to 2,994 s each on 16 vCPUs (AMD EPYC, Intel Xeon).", "optB88-vdW single point, with a search for lower electronic states, 10 runs (160 to 195 atoms): 906 to 4,196 s each on 16 vCPUs (AMD EPYC, Intel Xeon).", "rev-vdW-DF2 single point of a molecule in the DFT code, with a search for lower electronic states (5 atoms): 24 s on 8 vCPUs (AMD EPYC).", "optB88-vdW single point of a molecule in the DFT code, with a search for lower electronic states (5 atoms): 24 s on 8 vCPUs (AMD EPYC).", "r²SCAN+rVV10 search for a saddle in the DFT code, with the learned potential PET-MAD choosing the steps, 2 runs (165 atoms): 1,990 to 2,647 s each on 16 vCPUs (AMD EPYC, Intel Xeon)."]}